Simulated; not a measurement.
{"formula": "Fe3Ir", "space_group": "P2/m", "property": "relaxed structure and formation energy", "method": {"name": "r²SCAN", "program": "dft", "known_error": "On magnetic metals in our tests, it missed measured formation enthalpies by 0.08 eV per atom and volumes by 2% on average. Its competing phases and elements may have used any of our builds. Put on one zero, their energies agreed within 0.13 meV per atom in nine of ten, but about one magnetic run in fifty ended in another state."}, "notes": ["A learned potential took the relaxation's first steps, and DFT finished it. No distortion of lower symmetry was looked for, except any that an order of spins or orbitals brings, so the crystal may be unstable against one.", "The values with spin–orbit coupling rest on a further run, with no atom moved and the spins started along c. All the others leave it out.", "The hull is built from a list of measured and predicted phases of these elements, in the same method. Most of those were relaxed by a learned potential and then loosely by DFT, which in a few left the potential's cell as it was.", "In our tests the cohesive energies of 22 transition metals missed by 0.4 eV per atom on average, and a compound carries its elements' errors in proportion.", "The states at the Fermi level are averaged over about 0.1 eV.", "A label such as Fe1 counts that element's sites, in the structure's order.", "The formation energy is relative to ferromagnetic bcc Fe and fcc Ir.", "r²SCAN puts the magnetic metals Cr, Fe and Co too low in energy beside many of their compounds, so one that has been made can seem unstable, most of all where that element is among its competing phases. In our tests, the formation energies of CoSb, Co₂P, Zr₂Co, HfCo₂, FeGe, FeSi and Cr₃Si lay about 0.1 to 0.2 eV per atom above measured ones, but those of Pt's alloys with Cr or Fe (CrPt₃, FePt, FePt₃ and Fe₃Pt) lay about as far below.", "The magnetic orders were compared without spin–orbit coupling, which is strong on Ir, and can change which is lowest.", "r²SCAN can give a metal moments that are too large, or that the real one lacks, and can choose the wrong order."], "structure": {"cell": {"a": 2.624, "b": 4.105, "c": 4.83, "beta": 100.53}, "sites": [["Fe", "1a", 0, 0, 0], ["Fe", "2n", 0.2424, 0.5, 0.7573], ["Ir", "1g", 0.5, 0, 0.5]], "relaxed_in": "r²SCAN", "before_relaxation": {"source": "a calculated one from the Alexandria database", "space_group": "P2/m", "cell": {"a": 2.611, "b": 4.128, "c": 4.847, "beta": 100.22}, "sites": [["Fe", "1a", 0, 0, 0], ["Fe", "2n", 0.2337, 0.5, 0.7571], ["Ir", "1g", 0.5, 0, 0.5]]}}, "values": {"formation_energy_eV_per_atom": -0.103, "energy_above_hull_meV_per_atom": 61, "cohesive_energy_eV_per_atom": 5.38, "band_gap_eV": 0.0, "states_at_fermi_level_per_eV_per_atom": 0.36, "unenhanced_sommerfeld_coefficient_mJ_per_K2_per_mol_of_atoms": 0.84, "density_g_per_cm3": 11.68, "volume_Å3_per_atom": 12.79, "magnetic_order": "ferromagnetic", "kind_of_order_is_decided_in_this_method": true, "net_moment_μB_per_formula_unit": 9.53, "formation_energy_with_spin_orbit_eV_per_atom": -0.105, "band_gap_with_spin_orbit_eV": 0.0, "states_at_fermi_level_with_spin_orbit_per_eV_per_atom": 0.37, "dimensions_of_bonding": 3, "is_polar": false, "nearest_neighbours_Å": {"Fe–Fe": 2.48, "Fe–Ir": 2.53}, "neighbours": {"Fe1": "10 Fe (4 at 2.50, 2 at 2.62 and 4 at 2.95 Å) and 4 Ir (2 at 2.53 and 2 at 2.95 Å)", "Fe2": "9 Fe at 2.48 to 2.95 Å and 4 Ir (2 at 2.55 and 2 at 2.94 Å)", "Ir": "12 Fe (6 at 2.53 to 2.55 and 6 at 2.94 to 2.95 Å) and 2 Ir at 2.62 Å"}, "lowest_mixture_of_other_formulas": [{"formula": "Fe13Ir3", "space_group": "P4/mmm", "share_of_atoms": 0.8, "formation_energy_eV_per_atom": -0.133, "structure_is_by_analogy": true}, {"formula": "FeIr", "space_group": "Pm-3m", "share_of_atoms": 0.2, "formation_energy_eV_per_atom": -0.2, "structure_is_by_analogy": true}], "energy_above_that_mixture_meV_per_atom": 44}, "notes_on_the_results": {"notes": ["The crystal lies 61 meV per atom above another structure of this formula, one built by analogy with a form of Fe₃Co, in space group P4/mmm. That structure has a formation energy of −0.164 eV per atom and 12.7 Å³ per atom, and is listed with 4 atoms in its primitive cell. On its own mesh of k-points, that structure's gap is zero in r²SCAN."]}, "run_times": {"relaxation_and_ground_state": ["The learned potential PET-OMat, first guess at the structure, which DFT may not use (4 atoms): 5 s on 4 vCPUs (AMD EPYC).", "r²SCAN single point, 6 runs (4 atoms): from 12 s (200 k-points, spin-polarised) to 37 s (864 k-points, spin-polarised, light settings) on 4 vCPUs (Intel Xeon), summing to 2.2 min.", "r²SCAN single point, 15 runs (8 atoms, spin-polarised): from 5 s (432 k-points, light settings) to 40 s (896 k-points) on 16 vCPUs, summing to 3.8 min.", "r²SCAN relaxation, 5 runs (spin-polarised): from 6 s (4 atoms, 784 k-points, 6 steps) to 49 s (4 atoms, 4,000 k-points, 6 steps) on 16 vCPUs, summing to 1.8 min.", "r²SCAN single point with band energies, 2 runs (4 atoms, 4,000 k-points, spin-polarised): 32 s (bands at 571 k-points) and 48 s (bands at 570 k-points) on 16 vCPUs (Intel Xeon).", "r²SCAN single point with density of states (4 atoms, 2,816 k-points, spin-polarised): 27 s on 16 vCPUs (Intel Xeon).", "r²SCAN+SOC single point with density of states (4 atoms, 2,816 k-points): 60 s on 16 vCPUs (Intel Xeon).", "Together these used 2.4 vCPU-hours."]}}